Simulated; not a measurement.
{"formula": "BaAgIn2", "space_group": "Cmcm", "property": "plasma frequency and Fermi velocity", "method": {"name": "r²SCAN", "program": "The DFT code and BoltzTraP2 26.3.1", "known_error": "In our tests on 28 metals, its plasma frequencies missed the measured ones by 13% in the median and were mostly too high, most of all in the magnets Fe and FeSn, at 1.7 and 2.6 times the measured."}, "notes": ["BoltzTraP2 interpolated the bands from 392 irreducible k-points. The sums over the Fermi surface are at 300 K, without spin–orbit coupling. The plasma frequency is Drude's, unscreened. All electrons are taken to have one mean free path λ, which isn't calculated. Correlations that make electrons heavier are left out."], "structure": {"cell": {"a": 4.606, "b": 12.651, "c": 8.064}, "sites": [["Ba", "4c", 0, 0.0481, 0.25], ["Ag", "4c", 0, 0.7715, 0.25], ["In", "8f", 0, 0.3359, 0.0584]], "relaxed_in": "r²SCAN", "starting_structure": "a calculated one from the Alexandria database"}, "values": {"plasma_frequency_eV": 3.89, "rms_fermi_velocity_1e5_m_per_s": 6.05, "resistivity_times_mean_free_path_1e-16_ohm_m2": 20.8, "lowest_plasma_frequency_eV": 3.45, "highest_plasma_frequency_eV": 4.31, "resistivity_times_mean_free_path_along_best_axis_1e-16_ohm_m2": 17.1, "resistivity_times_mean_free_path_along_worst_axis_1e-16_ohm_m2": 26.1}, "ground_state": {"method": "r²SCAN", "program": "dft", "energy_above_hull_meV_per_atom": 46, "magnetic_order": "none"}, "notes_on_the_results": {"notes": ["The plasma frequency is 4.31 eV along c, 3.87 along a and 3.45 along b, with a root mean square of 3.89. On their own k-mesh, these sums have 0.47 states per eV and atom at the Fermi level.", "The resistivity times λ is 17.1 × 10⁻¹⁶ Ω m² along c, 21.1 along a and 26.1 along b, with a harmonic mean of 20.8.", "The remaining notes are on the crystal's structure and ground state.", "The crystal's relaxation began in space group P2_1/m with 8 atoms in the primitive cell, and ended within 0.03 Å of the higher symmetry of space group Cmcm."]}, "run_times": {"this_property": ["r²SCAN single point with band energies (8 atoms, 240 k-points, bands at 68 k-points): 25 s on 4 vCPUs (AMD EPYC).", "r²SCAN single point with band energies, 4 runs (8 atoms, 240 k-points): from 14 s to 17 s (both of those: bands at 320 k-points) on 16 vCPUs (AMD EPYC), summing to 62 s.", "BoltzTraP2, band interpolation and Boltzmann transport, 3 runs (8 atoms, 5 bands): from 3 s (68 irreducible k-points) to 6 s (392 irreducible k-points) on 4 vCPUs (AMD EPYC), summing to 14 s.", "Together these used 19 vCPU-minutes."]}}